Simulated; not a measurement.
{"formula": "WCo3", "space_group": "P6_3/mmc", "property": "electron–phonon coupling and superconductivity", "method": {"name": "An attempt at harmonic phonons and their coupling to the electrons by linear response in r²SCAN, without spin–orbit coupling, and then at the isotropic Eliashberg equations, with an assumed μ* of 0.13, the conventional value (arXiv:cond-mat/9604124), which we take at the phonons' root mean square energy", "program": "dft", "known_error": "In our tests on 39 superconductors it gave 0.3 to 5.5 times the measured transition temperature, and typically 1.3 times, on 20 its λ was typically 1.5 times the value inferred from experiment, and a few metals that hardly superconduct, or don't, got transitions of up to 12 K."}, "notes": ["The remaining notes are on the crystal's structure and ground state.", "r²SCAN puts the magnetic metals Cr, Fe and Co too low in energy beside many of their compounds, so one that has been made can seem unstable, most of all where that element is among its competing phases.", "A non-collinear magnetic order, of which none was calculated, may be lower.", "r²SCAN can give a metal moments that are too large, or that the real one lacks, and can choose the wrong order."], "caution": "Some of these results are doubtful; see the notes after them.", "structure": {"cell": {"a": 5.071, "c": 4.131}, "sites": [["W", "2c", "1/3", "2/3", 0.25], ["Co", "6h", 0.8373, 0.6746, 0.25]], "relaxed_in": "r²SCAN", "starting_structure": "a measured one from the Crystallography Open Database"}, "values": {"electron_phonon_coupling_lambda": null, "superconducting_temperature_K": null}, "ground_state": {"method": "r²SCAN", "program": "dft", "energy_above_hull_meV_per_atom": 88, "magnetic_order": "antiferromagnetic"}, "notes_on_the_results": {"notes": ["No value is given. The ground state has moments, which a run in PBEsol didn't keep, and this calculation is of the crystal without them.", "The run's numbers follow all the same. They may be far off.", "The DFT code relaxed the crystal again in r²SCAN, where its volume is 2.6% smaller. Linear response gave its harmonic phonons and their coupling to the electrons, on a mesh that stands for a supercell 12 Å wide. The electrons' smearing of 0.4 eV, with which the phonons were calculated, can hide a weak charge-density wave.", "Coupling: λ = 0.26, with 1.10 states per eV per atom at r²SCAN's Fermi level. The density of states is averaged over much less than 0.1 eV, and a mean over that range differs from it. The phonons that couple have a logarithmic mean of 26.5 meV and a root mean square of 28.8 meV, so λ⟨ω²⟩ = 213 meV². That product goes inversely as the mass of the atoms that move, so it weighs light atoms most, and compares the strength of scattering only between crystals of like masses. The highest phonon is 40.9 meV.", "Phonons under 28.4 meV give half of λ. By wavevector, the 42% of the zone that couples most strongly gives half. The three lowest of the 24 branches give 9%. By the atoms that move, W gives 0.05 and Co gives 0.20.", "Transition: the isotropic Eliashberg equations give none down to 0.1 K with an assumed repulsion of μ* = 0.13, or even 0.10.", "The coupling makes the electrons 1 + λ = 1.26 times as heavy, and with that their heat capacity over the temperature is γ = 13.09 mJ/(mol K²) per formula unit. The bands alone give a plasma energy of E = 3.6 eV and a Fermi speed of v = 0.22 × 10⁶ m/s, in the mean over directions. With no isotropic transition, no gap, penetration depth or coherence length is given.", "With an eighth of the points on the mesh for the Fermi surface, λ comes out within 1%. The full mesh's density of states is within 3% of the converged one. The phonons' own mesh wasn't refined. The phonons were calculated directly at none of the wavevectors that would double the primitive cell, so an instability there could be missed.", "The Fermi level lies on a narrow peak, where the density of states is 25% above its mean over about 0.2 eV either way. The smeared phonons don't feel that peak, and scattering would wash it out, so λ may be too high. Spin–orbit coupling is left out, which may matter with W.", "The remaining notes are on the crystal's structure and ground state.", "Learned potentials relaxed some other structures of this formula and put them higher, and DFT didn't calculate them, so one may still be lower.", "In its magnetic order, a distortion strains the crystal by up to 0.6% and shifts atoms by up to 0.01 Å, which is averaged out in the structure that is given."]}, "run_times": {"this_property": ["r²SCAN single point, 2 runs (8 atoms): 5 s (150 k-points) and 12 s (1,200 k-points) on 4 vCPUs (AMD EPYC).", "r²SCAN relaxation (8 atoms, 576 k-points, 6 steps): 12 s on 4 vCPUs (AMD EPYC).", "r²SCAN DFPT electron–phonon coupling with its ground state, Boltzmann resistivity and Eliashberg equations (8 atoms, 9×9×9 k-mesh, 3×3×3 q-mesh, 20×20×20 fine k- and q-mesh): 48 min on 60 vCPUs (AMD EPYC).", "Together these used 48 vCPU-hours."]}}